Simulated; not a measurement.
{"formula": "TaPd5Pt6", "space_group": "Immm", "property": "Bader charges", "method": {"name": "r²SCAN, with Bader's analysis of the density", "program": "our DFT code", "known_error": "In our tests on over 100 crystals, our DFT code's and VASP's mean charges of an element differed by 0.01 e in the median, and by about 0.3 e at most, in perchlorates, where our DFT code's match a calculation with all the electrons."}, "notes": ["Sites are numbered by element in the order of the structure's list, and are given only where an element's atoms differ by 0.05 e or more.", "A Bader charge is not an oxidation state: in a salt it's usually smaller, and in an alloy it also counts how the atoms share the space.", "Our own script averages the atoms' charges, and gives any maximum of the density on a bond between two like atoms of a non-metal or metalloid to those atoms.", "Electrons between the atoms, as in an electride, count as an atom's unless the density has a maximum there.", "The values leave out spin–orbit coupling."], "values": {"mean_charges_e": {"Ta": 1.87, "Pd": 0.03, "Pt": -0.33}, "charges_of_unlike_sites_e": {"Pd1": 0.09, "Pd2": 0.1, "Pd3": -0.08, "Pt1": -0.4, "Pt2": -0.3}, "mean_basin_volumes_Å3": {"Ta": 11.5, "Pd": 14.2, "Pt": 16.6}}, "structure": {"cell": {"a": 3.914, "b": 7.93, "c": 11.762}, "sites": [["Ta", "2a", 0, 0, 0], ["Pd", "2d", 0.5, 0, 0.5], ["Pd", "4i", 0, 0, 0.3363], ["Pd", "4j", 0.5, 0, 0.1658], ["Pt", "4h", 0, 0.2581, 0.5], ["Pt", "8l", 0, 0.2458, 0.1655]], "relaxed_in": "r²SCAN", "starting_structure": "a calculated one from the Alexandria database"}, "ground_state": {"method": "r²SCAN", "program": "our DFT code", "energy_above_hull_meV_per_atom": 0, "magnetic_order": "none"}, "run_times": {"this_property": ["Our DFT code, r²SCAN single point with Bader charges (12 atoms, 540 k-points): 14 s on 16 vCPUs (AMD EPYC)."]}}